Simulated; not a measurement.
{"formula": "MnCo4Sn6", "space_group": "Cm", "property": "magnetic ground state among collinear orders", "method": {"name": "r²SCAN", "program": "dft", "known_error": "On metals of V to Ni other than oxides and halides in our tests, it told rightly whether a magnet has a net moment or is an antiferromagnet in 82 of 96, made strong magnets' net moments 14% too large on average, and gave moments to 13 of 22 that have no magnetic order. Its competing phases and elements may have used one too. Put on one zero, their energies agreed within 0.13 meV per atom in nine of ten, but about one magnetic run in fifty ended in another state."}, "notes": ["The moments are spins alone, and a site's is that within a sphere whose radius is about 0.4 of its atom's shortest bond.", "A label such as Co1 counts that element's sites, in the structure's order.", "The values with spin–orbit coupling rest on a further run, with no atom moved and the spins started along c. All the others leave it out.", "r²SCAN puts the magnetic metals Cr, Fe and Co too low in energy beside many of their compounds, so one that has been made can seem unstable, most of all where that element is among its competing phases. r²SCAN puts grey tin, the reference for Sn, about 0.1 eV per atom too far below white tin, the metal (against the real difference in Mehl et al., arXiv:2010.07168). So a metal's formation energy can be about 0.1 eV too high for each Sn atom, as our fit to measured intermetallics also finds, with a wide scatter. That changes its energy above the hull only where elemental Sn is a competing phase.", "r²SCAN can give a metal moments that are too large, or that the real one lacks, and can choose the wrong order."], "caution": "Some of these results are doubtful; see the notes after them.", "values": {"magnetic_order": "antiferromagnetic", "kind_of_order_is_decided_in_this_method": false, "net_moment_μB_per_formula_unit": 0.0, "site_moments_μB": {"Mn": [4.27, -4.27], "Co1": [0.52, -0.52], "Co2": [0.26, -0.26], "Co3": [0.48, -0.48]}, "with_spin_orbit": {"sizes_of_spin_moments_μB": {"Mn": 4.27, "Co": {"from": 0.24, "to": 0.51}}}, "without_it_on_the_same_k_points": {"sizes_of_spin_moments_μB": {"Mn": 4.27, "Co": {"from": 0.24, "to": 0.51}}}, "list_of_orders": [{"order": "parallel spins", "energy_meV_per_magnetic_atom": 0}, {"order": "the ground state's order (spins opposed in all of the Mn–Mn pairs at 6.56 Å, all at 6.57 Å and none at 6.60 Å)", "energy_meV_per_magnetic_atom": 7.1}, {"order": "spins opposed in none of the Mn–Mn pairs at 6.56 Å, all at 6.57 Å and all at 6.60 Å", "energy_meV_per_magnetic_atom": 7.3}, {"order": "spins opposed in all of the Mn–Mn pairs at 6.56 Å, none at 6.57 Å and all at 6.60 Å", "energy_meV_per_magnetic_atom": 16.7}]}, "structure": {"cell": {"a": 9.311, "b": 9.24, "c": 6.584, "beta": 134.96}, "sites": [["Mn", "2a", 0, 0, 0], ["Co", "2a", 0.2175, 0, 0.854], ["Co", "2a", 0.558, 0, 0.845], ["Co", "4b", 0.0366, 0.3264, 0.1372], ["Sn", "2a", 0.5206, 0, 0.433], ["Sn", "2a", 0.8451, 0, 0.4244], ["Sn", "4b", 0.2176, 0.2544, 0.9938], ["Sn", "4b", 0.2456, 0.1656, 0.5608]], "relaxed_in": "r²SCAN", "starting_structure": "a calculated one from the Alexandria database"}, "ground_state": {"method": "r²SCAN", "program": "dft", "energy_above_hull_meV_per_atom": 124}, "notes_on_the_results": {"notes": ["By their coarse meshes of k-points, the list's energies can be several meV off.", "The magnetic order is undecided, since the lowest states are too close to rank with confidence. One of them has a net moment of 5.9 μB per formula unit, and the values are for another. Spins are parallel out to 4.43 Å, and opposed in all of the Co1–Mn pairs at 5.06 Å and in none at 5.69 Å. That leaves out the Co atoms with smaller moments. The spins form alternating (010) layers, 4.6 Å apart. With its spins parallel, the net moment is 5.90 μB per formula unit, which counts the spin outside the spheres too.", "This is the lowest state found from 18 collinear starts. The list's distances and energies, per magnetic atom, are from rougher runs with fewer k-points, on the structure relaxed from parallel spins. With the two compared states relaxed and with the full k-points, this state lies 1.6 meV per magnetic atom below parallel spins. The atoms that count as magnetic here are all of the Mn and 1/4 of the Co."]}}